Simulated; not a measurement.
{"formula": "La3AgSiS7", "space_group": "P6_3", "property": "point defect", "of": {"defect": "N on S's site", "site": ["S", "6c", 0.1194, 0.5935, 0.7659]}, "method": {"name": "r²SCAN supercell at one k-point, searched from several starting structures in PBEsol, corrected for its size, and set against HSE06's band edges", "program": "VASP 6.6.1, with our DFT code for the band edges and the permittivity, and pydefect 0.10.1 for the correction", "known_error": "Twenty-four acceptors' levels were 0.26 eV from measured ones on average, and mostly too deep; formation energies were 0.5 eV off for Schottky and Frenkel pairs, nearly all in halides, and a like calculation of neutral oxygen vacancies was 0.8 eV off."}, "notes": ["N₂ is taken as no richer than at 1000 K and 1 bar, and all else is at 0 K.", "The remaining notes are on the crystal's structure and ground state.", "r²SCAN puts Cu's and Ag's filled d levels too high, so such a compound's gap is typically 0.6 to 1.1 eV too narrow, and can close."], "caution": "Some of these results are doubtful; see the notes after them.", "structure": {"cell": {"a": 10.497, "c": 5.817}, "sites": [["Ag", "2a", 0, 0, 0], ["La", "6c", 0.121, 0.3596, 0.0363], ["Si", "2b", "1/3", "2/3", 0.6251], ["S", "2b", "1/3", "2/3", 0.2638], ["S", "6c", 0.0868, 0.2637, 0.5243], ["S", "6c", 0.1194, 0.5935, 0.7659]], "relaxed_in": "r²SCAN", "starting_structure": "a measured one from the Crystallography Open Database"}, "values": {"host_band_gap_eV": 2.8, "stable_charges": [1, -1], "transition_levels": [{"charges": "+1/-1", "above_valence_band_eV": 0.81, "below_conduction_band_eV": 1.99}], "formation_energy_with_fermi_level_at_valence_band_top_eV": {"+1": 2.06, "-1": 3.69}, "formation_energy_with_fermi_level_in_mid_gap_eV": 2.29, "growth_for_these_energies": {"favours_the_defect": "most", "chemical_potentials_from_elements_at_0_K_eV": {"N": -1.03, "S": -0.74}, "in_equilibrium_with": ["elemental Ag", "N₂ gas at 1000 K and 1 bar", "solid La₂S₃ from the Materials Project", "solid Si₃N₄ from the Materials Project"]}}, "ground_state": {"method": "r²SCAN", "program": "our DFT code", "energy_above_hull_meV_per_atom": 0, "magnetic_order": "none"}, "notes_on_the_results": {"notes": ["Charges from +1 to −1 were calculated, in a supercell of 48 atoms whose images lie 10.5 Å apart. There, at one mean-value k-point, away from Γ, VASP relaxed 13 defect structures with PBEsol, and then, with r²SCAN, the best at each charge that the defect held. A relaxation stops, often at its first step in the second functional, once it is predicted to gain under 4 meV more in the first or 8 meV in the second, and that gain is counted. One that runs out of steps may have up to 50 meV left. The size correction (after Kumagai and Oba) uses a static permittivity of 14.9 to 15.6 by axis. Of three sites it is on the one that is lowest at a charge of −1, by 0.16 and 1.27 eV in PBEsol. Its other charges were started only there, and on another site its levels may differ.", "Aligned by the mean electrostatic potential, HSE06's valence-band top lies 0.38 eV below r²SCAN's, and its conduction-band bottom 0.16 eV above r²SCAN's, whose gap is 2.26 eV with the supercell's settings. Unless it is said below, a deep level stays put while those edges move, so its depth changes by that edge's shift.", "The level (+1/−1) takes more than one electron at once (negative U), and there the charge 0 lies 0.27 eV higher with its hole self-trapped (and its self-interaction taken out).", "At a charge of −1, it has 1 Si at 1.71 Å and 3 La at 2.49 to 2.87 Å, where S had 1 Si at 2.14 Å and 3 La at 2.92 to 3.10 Å, and one La atom has moved 0.7 Å towards the defect's site. At a charge of +1, it has 1 Si at 1.78 Å, 1 S at 1.78 Å and 2 La at 2.63 to 2.72 Å, where S had 1 Si at 2.14 Å and 3 La at 2.92 to 3.10 Å (of which 1 La is now 4.24 Å away), and lies 1.3 Å off the site.", "The following capture's numbers are only for information, and aren't settled, since one of its two states is never stable. At a charge of 0 the defect can capture an electron from the conduction-band bottom, which frees 2.26 eV. The atoms then move, by 11.7 amu^½ Å in mass-weighted distance, and give 0.73 eV to phonons, so the emission peaks at 1.53 eV. Of that relaxation, 0.21 eV is the correction for the cell's size, mostly for the ions' polarisation beyond it. The motion and its forces are only those within the cell. By the forces that set off that motion, the phonons' mean energy is 36 meV, and so the Huang–Rhys factor is 20. That makes the band 0.38 eV wide at half its height in the cold, and 0.49 eV at 300 K. The two states' parabolas cross 0.80 eV up, which is the classical barrier to capture without light. Any error in HSE06's gap passes into these energies. This capture is at the level (0/−1), 0.54 eV above the valence-band top and 2.26 eV below the conduction-band bottom. That isn't among the levels above, since the state at a charge of 0 misses being stable by 0.27 eV where it comes nearest. In that state the hole traps itself. 62% of its orbital is on one N. The N's bond to Si, of 1.71 Å, lengthens by 0.02 Å, and its 3 bonds to La, of 2.49 to 2.87 Å, change by between −0.22 and +1.29 Å. The N moves 0.54 Å relative to those neighbours.", "Much of the conduction-band bottom lies on La, whose 4f levels r²SCAN misplaces, so the defect's levels are less sure than usual.", "With the Fermi level at the valence-band top, the formation energy is 3.15 eV at a charge of 0. By these runs that charge is never stable.", "Only the nearest neighbours are listed, so longer bonds may be left out. HSE06 often makes so wide a gap too narrow, by a few tenths of an eV or, in the widest, by over 2 eV, so levels may lie further from one edge or both than is given, and one just inside the true gap may be missed. The edges' error also passes into the formation energies of charged states, and of those with a shallow or localised carrier."]}, "run_times": {"this_property": ["Our DFT code, r²SCAN single point (24 atoms, 36 k-points): 22 s on 4 vCPUs (AMD EPYC).", "Our DFT code, HSE06 single point with band energies (24 atoms, 36 k-points, bands at 2 k-points): 3.0 min on 32 vCPUs (AMD EPYC).", "Our DFT code, r²SCAN single point with band energies (24 atoms, 45 k-points, bands at 4 k-points): 31 s on 4 vCPUs (AMD EPYC).", "Our DFT code, r²SCAN DFPT Γ-point phonons, permittivity and Born charges with their ground state (24 atoms, 45 k-points, further k-points of its own for the field's response): 2.6 min on 16 vCPUs (AMD EPYC).", "pydefect, finite-size charge corrections, 25 runs: 2 to 4 s each on 4 vCPUs (AMD EPYC), summing to 73 s.", "Its runs, timed or not, include those on the perfect crystal, and any on an element, but not those behind its hull of competing phases."]}}